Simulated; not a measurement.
{"formula": "Ag3ZrBr2Cl6", "space_group": "C2/m", "property": "orbital make-up of the electronic states", "method": {"name": "r²SCAN+rVV10, with Löwdin's projections of the states", "program": "our DFT code", "known_error": "In our tests on 61 crystals, our DFT code and VASP agreed within 0.05 eV on a centre and 1 point on a share nine times in ten, but another choice of orbitals often changes a share by 10 to 60% of itself, and typically moves a centre by 0.1 eV, or by 0.3 for an early metal's d and 0.7 for a metal's p."}, "notes": ["Our DFT code projects the states on free atoms' orbitals, made orthogonal by Löwdin's method, and our own script averages over energy, so counts and shares are approximate.", "A shell's centre is the mean energy of the middle 80% of its filled states, over all its element's atoms, and its marks are the means around their 10% and 90% points. Its count includes its share of the bonds, so a formally empty shell has one too.", "Energies are from the Fermi level, and states are counted down to −12 eV, or −17 for Zr 4d, Br 4p and Cl 3p. A shell may have gaps between its marks, so its centre is a mean and needn't be a level. Weight in a distant band can pull a mark far out, and the centre too.", "Densities of states are of both spins, and are converged to about 5%, except beside narrow peaks and in dips. Those at the Fermi level are averaged over about 0.1 eV, so beside a steep edge they take in its tail.", "The rest of the states lies in shells that aren't named, such as most elements' outer s, or in no orbital, as between the atoms. Most metals' empty p shells aren't projected on, so their neighbours' counts and shares take in part of that weight.", "These states are calculated without spin–orbit coupling, which would split Br 4p."], "caution": "The crystal's structure or ground state is in some doubt; see the notes after the results.", "structure": {"cell": {"a": 13.622, "b": 7.475, "c": 5.911, "beta": 93.26}, "sites": [["Ag", "2a", 0, 0, 0], ["Ag", "4f", 0.25, 0.25, 0.5], ["Zr", "2d", 0, 0.5, 0.5], ["Br", "4i", 0.1738, 0, 0.2268], ["Cl", "4i", 0.3629, 0, 0.7543], ["Cl", "8j", 0.0822, 0.2611, 0.7359]], "relaxed_in": "r²SCAN+rVV10", "starting_structure": "a calculated one from the Alexandria database"}, "values": {"filled_shells": {"Ag 4d": {"electrons_per_atom": 9.8, "centre_eV": -2.59, "lower_mark_eV": -4.1, "upper_mark_eV": -0.9}, "Zr 4d": {"electrons_per_atom": 2.4, "centre_eV": null, "lower_mark_eV": null, "upper_mark_eV": -1.9}, "Br 4p": {"electrons_per_atom": 5.4, "centre_eV": -2.18, "lower_mark_eV": -4.4, "upper_mark_eV": -0.4}, "Cl 3p": {"electrons_per_atom": 5.4, "centre_eV": -3.02, "lower_mark_eV": -4.5, "upper_mark_eV": -1.2}}, "states_at_the_fermi_level_per_eV_per_atom": 0.56, "mean_states_per_eV_per_atom_in_ranges_from_the_fermi_level": {"−1.5 to 0 eV": 0.84, "−0.3 to 0 eV": 0.62, "0 to 0.3 eV": 0.28, "0 to 1.5 eV": 0.056}, "shares_at_the_fermi_level_percent": {"Ag 4d": 37, "Br 4p": 36, "Cl 3p": 21, "Zr 4d": 2, "the rest": 4}, "states_at_the_fermi_level_per_eV_per_atom_of_its_element": {"Ag 4d": 0.83, "Zr 4d": 0.14, "Br 4p": 1.22, "Cl 3p": 0.23}}, "ground_state": {"method": "r²SCAN+rVV10", "program": "our DFT code", "energy_above_hull_meV_per_atom": 27, "magnetic_order": "none"}, "notes_on_the_results": {"notes": ["Part of Zr 4d lies far down, among the s bands, which pull its lower mark down to −13.1 eV, and can pull its centre too, which comes out at −4.56 eV, so neither is given as a value.", "Within 1.5 eV of the Fermi level the density of states, per eV and atom and averaged over about 0.1 eV, is highest (1.38) at −1.20 eV. Within 1.5 eV of the Fermi level it is lowest (0.000) at +1.30 eV.", "The remaining notes are on the crystal's structure and ground state.", "The ground state's Fermi level lies about 0.2 eV below a gap of about 2.1 eV, with 1 hole between them for every 12 atoms.", "By the formula's charges, there are holes on its Ag or its anions, which r²SCAN+rVV10 may spread too far. So the real crystal may have moments or a gap, as most other salts with such holes do in our calculations."]}, "run_times": {"this_property": ["Our DFT code, r²SCAN+rVV10 single point with density of states (12 atoms, 6×6×6 k-mesh, 1,100-point k-mesh for the density of states): 54 s on 16 vCPUs (Intel Xeon)."]}}